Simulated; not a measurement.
{"reaction": "[In(iPr)3]2 → 2 In(iPr)3", "what": "Splitting the dimer of triisopropylindium, in the gas", "ligands": {"iPr": "isopropyl"}, "about": "Each species is calculated as one uncharged molecule in vacuum, in its lowest form found, whatever its form in a real solid, liquid or vapour. Molecules are chosen to fill series, and some have never been made.", "series": ["Splitting the dimer of M(iPr)3, in the gas", "Splitting the dimer of InZ3, in the gas"], "method": {"program": "The DFT code, in Gaussian basis sets, with all electrons and scalar relativity (X2C).", "structures": "Shapes, conformers and spins were searched with the learned potential OrbMol-v2. The lowest few of each spin were then relaxed in PBE0-D3(BJ), which also gave the harmonic vibrations. That used x2c-TZVPPall on C and H, and the energies' basis on other atoms.", "energies": "Single points on those structures, each with a search for lower electronic states, in x2c-TZVPPall (quadruple zeta from K on) with added diffuse functions, and with no counterpoise correction. Open shells are unrestricted, and so is a singlet where that lowers it. Each species has the spin that is lowest in ωB97M-V, which is the main method. ωB97M(2) is a double hybrid.", "thermal_terms": "An ideal gas at 1 bar, of rigid rotors with PBE0-D3(BJ)'s unscaled harmonic vibrations. The entropy of modes under about 100 cm⁻¹ is damped by Grimme's formula. Only one conformer counts, so entropies and free energies of floppy molecules are rough. All the methods share these terms, and the spin–orbit shift.", "charges_and_bond_orders": "Intrinsic charges and spin populations come from the DFT code's own form of intrinsic atomic orbitals, and bond orders are Wiberg–Mayer indices in similar orbitals.", "spin_orbit_coupling": "Its shift is that of self-consistent two-component PBE0, in a triple-zeta basis with spin–orbit core potentials on heavy atoms. A light degenerate radical has its first-order lowering instead, and a free F, Cl or Br atom has its hydride's shift plus that lowering (an atom's from the DFT code's built-in PBE atom)."}, "check_against_measurements": "On 20 measured enthalpies of splitting dimers (halides of Li, Na, K, Al, Ga, In, Sn and Fe, and Al2Me6), ωB97M-V is off by a mean of 5 kJ/mol (3.1%), and passes the marks that were set beforehand. Its changes between like molecules are 14% off, and 28 of the 28 clear ones have the right sign. The other methods' mean errors are PBE0-D3(BJ) 3.7%, r²SCAN-D4 3.7%, ωB97M(2) 2.9%, CCSD(T) 1.5% on 12. CCSD(T)'s leaves out 2 cases with a free Cu atom or opposed spins, withheld by a rule made after this check showed that such values can be far off.", "check_of_the_search": "Of 139 random reactions that were searched again, with 2.5 times the effort and other random starts, 0 of 263 species and 2 of 32 saddles came out over 4 kJ/mol lower. The largest fall in a barrier was 41 kJ/mol (13%). The reaction enthalpies moved by a mean of 0.1 kJ/mol (0.04%). That leaves out 1 whose repeat hadn't ended.", "products_less_reactants": {"enthalpy_at_298_K_kJ_per_mol": {"ωB97M-V": 51.5, "PBE0-D3(BJ)": 43.7, "r²SCAN-D4": 46.6, "ωB97M(2)": 47.5}, "agreement": "The 4 values agree on its sign. They span 8 kJ/mol, or 15% of ωB97M-V's.", "its_parts_kJ_per_mol": {"ωB97M-V electronic energy": 58.9, "spin–orbit shift": -0.2, "PBE0-D3(BJ) zero-point energy": -7.6, "heating to 298 K": 0.4}, "PBE0-D3(BJ)_entropy_at_298_K_J_per_mol_K": 251, "ωB97M-V_Gibbs_energy_at_1_bar_kJ_per_mol": {"298 K": -23, "500 K": -75, "700 K": -125}, "D3(BJ)_dispersion's_part_of_PBE0's_value_kJ_per_mol": 53.7}, "ceilings_on_the_rate": {"method": "A rough ceiling, as no path was searched: the equilibrium constant, times the rate at which the two products would rejoin if every collision of hard spheres 5 Å across did so, and at most kT/h. A barrier to rejoining, a change of spin or the need to line up makes the real rate lower, perhaps by powers of ten. It's the forward rate alone, in the high-pressure limit, so a small molecule at a reactor's pressure can be far slower, and a surface far faster. The rates aren't checked against measurements, and an error of 10 kJ/mol changes one 8-fold at 300 °C. The methods share their entropies, whose error can be tenfold too, and isn't in the spread.", "200 °C": "In every method it's at the cap that kT/h sets, 10^13.0 per s, so the energies don't limit it.", "300 °C": "In every method it's at the cap that kT/h sets, 10^13.1 per s, so the energies don't limit it.", "400 °C": "In every method it's at the cap that kT/h sets, 10^13.1 per s, so the energies don't limit it."}, "species": [{"species": "[In(iPr)3]2", "name": "triisopropylindium dimer", "formula": "C18H42In2", "spin": "singlet", "starts_relaxed": {"by the learned potential": 88, "by DFT, until clearly higher": 3}, "in_PBE0-D3(BJ)": {"bonds_to_the_centre": [{"ligand": "iPr", "count": 2, "distances_Å": {"In–C": 2.255}, "bond_order": 0.71, "relaxed_force_constant_N_per_m": 105, "ligand's_intrinsic_charge_e": -0.23}, {"ligand": "iPr", "count": 4, "distances_Å": {"In–C": 2.197}, "bond_order": 0.81, "relaxed_force_constant_N_per_m": 164, "ligand's_intrinsic_charge_e": -0.27}], "angles_degrees": {"C–In–C": [112, 119, 124]}, "distance_between_the_centres_Å": 3.21, "bond_order_between_the_centres": 0.14, "centre's_charge_e": {"intrinsic": 0.78, "Bader": 1.16}, "dipole_moment_D": 0.02, "highest_filled_level_eV": -6.04, "orbital_gap_eV": 5.0, "zero_point_energy_kJ_per_mol": 1462.7, "entropy_at_298_K_J_per_mol_K": 847, "strongest_harmonic_infrared_bands_[cm⁻¹,km/mol]": [[2972, 81], [3004, 857], [3070, 236], [3077, 143], [3109, 155]], "atoms_Å": "In 0.000 0.000 0.000; C -0.802 2.785 -0.967; C 0.487 1.971 -0.982; C 1.567 2.641 -0.141; H -0.624 3.808 -1.321; H -1.212 2.868 0.044; H -1.580 2.349 -1.595; H 0.839 1.975 -2.024; H 1.259 2.733 0.905; H 2.509 2.092 -0.155; H 1.771 3.659 -0.498; C -2.516 -1.419 1.203; C -2.164 -0.305 0.228; C -2.867 -0.511 -1.107; H -2.152 -2.390 0.856; H -2.093 -1.253 2.197; H -3.603 -1.511 1.322; H -2.511 0.646 0.649; H -2.654 0.286 -1.823; H -3.956 -0.551 -0.977; H -2.572 -1.455 -1.573; C 1.978 -0.110 2.383; C 1.523 -0.996 1.229; C 1.050 -2.347 1.745; H 2.411 0.833 2.042; H 2.738 -0.618 2.989; H 1.152 0.133 3.059; H 2.378 -1.153 0.563; H 0.736 -3.019 0.943; H 0.202 -2.241 2.426; H 1.846 -2.856 2.303; In 1.478 -0.197 -2.843; C -0.483 -2.482 -3.350; C 0.398 -2.062 -2.178; C 1.454 -3.120 -1.881; H -0.960 -3.451 -3.155; H 0.100 -2.597 -4.269; H -1.274 -1.761 -3.559; H -0.264 -2.010 -1.302; H 2.114 -3.277 -2.739; H 2.084 -2.856 -1.031; H 0.990 -4.090 -1.661; C 1.537 1.664 -5.355; C 0.622 0.653 -4.679; C -0.766 1.239 -4.462; H 1.711 2.539 -4.722; H 2.514 1.243 -5.599; H 1.096 2.033 -6.290; H 0.522 -0.217 -5.338; H -1.456 0.529 -4.000; H -1.213 1.557 -5.412; H -0.732 2.124 -3.820; C 4.461 -0.984 -2.590; C 3.539 0.152 -2.166; C 4.082 1.491 -2.643; H 4.152 -1.949 -2.184; H 5.489 -0.801 -2.249; H 4.509 -1.085 -3.679; H 3.489 0.161 -1.072; H 3.456 2.333 -2.340; H 4.163 1.525 -3.732; H 5.088 1.672 -2.242"}}, {"species": "In(iPr)3", "name": "triisopropylindium", "formula": "C9H21In", "spin": "singlet", "starts_relaxed": {"by the learned potential": 32, "by DFT, until clearly higher": 2}, "in_PBE0-D3(BJ)": {"bonds_to_the_centre": [{"ligand": "iPr", "count": 3, "distances_Å": {"In–C": 2.198}, "bond_order": 0.8, "relaxed_force_constant_N_per_m": 163, "ligand's_intrinsic_charge_e": -0.29}], "angles_degrees": {"C–In–C": [119, 120, 121]}, "centre's_charge_e": {"intrinsic": 0.88, "Bader": 1.17}, "dipole_moment_D": 0.42, "highest_filled_level_eV": -6.06, "orbital_gap_eV": 4.99, "zero_point_energy_kJ_per_mol": 727.5, "entropy_at_298_K_J_per_mol_K": 549, "strongest_harmonic_infrared_bands_[cm⁻¹,km/mol]": [[1491, 40], [3000, 465], [3067, 212], [3096, 53], [3103, 122]], "atoms_Å": "In 0.000 0.000 0.000; C -1.454 -2.274 1.561; C -1.324 -0.759 1.581; C -2.689 -0.089 1.460; H -0.496 -2.778 1.712; H -1.861 -2.633 0.611; H -2.133 -2.626 2.349; H -0.878 -0.456 2.533; H -3.173 -0.320 0.506; H -3.371 -0.433 2.249; H -2.630 1.000 1.542; C -1.524 -1.187 -2.422; C -0.085 -0.935 -1.987; C 0.683 -0.157 -3.047; H -2.074 -1.800 -1.704; H -2.081 -0.253 -2.545; H -1.562 -1.703 -3.390; H 0.403 -1.908 -1.851; H 0.238 0.826 -3.224; H 1.727 0.006 -2.770; H 0.677 -0.684 -4.010; C 1.253 2.160 1.849; C 1.295 1.732 0.389; C 0.945 2.890 -0.538; H 1.559 1.359 2.526; H 1.916 3.015 2.033; H 0.247 2.468 2.150; H 2.311 1.398 0.149; H -0.077 3.246 -0.377; H 1.036 2.620 -1.592; H 1.605 3.750 -0.363"}}], "notes_on_the_results": {"remarks": ["The lowest dimer found is only partly bridged, by contacts that are longer than usual bonds."]}, "run_times": ["search over shapes, conformers and spins, with the learned potential OrbMol-v2, 2 runs (31 to 62 atoms): 173 to 2,387 s each on 4 vCPUs (AMD EPYC).", "PBE0-D3(BJ) relaxations and vibrations, in the DFT code (62 atoms): 3,997 s on 32 vCPUs (Intel Xeon).", "single points in four functionals, with PBE0's charges and bond orders, in the DFT code (62 atoms): 842 s on 32 vCPUs (Intel Xeon).", "PBE0-D3(BJ) relaxations and vibrations, in the DFT code (31 atoms): 346 s on 16 vCPUs (AMD EPYC).", "single points in four functionals, with PBE0's charges and bond orders, in the DFT code (31 atoms): 180 s on 16 vCPUs (AMD EPYC).", "PBE0 single points without and with spin–orbit coupling, in the DFT code (62 atoms): 54 s on 32 vCPUs (AMD EPYC).", "PBE0 single points without and with spin–orbit coupling, in the DFT code (31 atoms): 30 s on 8 vCPUs (AMD EPYC)."]}